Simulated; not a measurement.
{"material": "amorphous SiO₂/largely crystalline HfO₂ with an oxide layer of 50% La and 50% Mo", "family": "dipole layers between amorphous silica and largely crystalline hafnia", "design": {"dopant": "La", "codopant": "Mo", "share": 50}, "added_cations_1e14_per_cm2": {"La": 3.63, "Mo": 3.63}, "method": "Learned potentials made this structure. NEP89 quenched the two films, and PET-MAD relaxed them, and then, with every mass set to 25 u, melted the middle of the stack at 5000 K, held it at 3200 K for 4.5 ps, cooled it to 1400 K in 9 ps and then to 100 K, and relaxed it. r²SCAN at 500 eV (PAW, Γ point, dipole correction) then relaxed it for up to 12 steps, towards 0.12 eV/Å. Atoms tagged 0 stayed where the potentials put them, and those tagged 2 moved as one body. The undoped stacks' and crystalline oxides' values were calculated beforehand in the DFT code, with the same PAW files. A threshold shift is the vacuum step of a blank, which is the same stack with a layer of HfO₂, less this stack's.", "check_against_measurements": "This method missed its check: for six elements, differences between mean shifts were 0.32 V off, where 0.25 was allowed and predicting no change gives 0.44. That supports a large change's direction, and not its size. The other quantities are unchecked. No measured shift was compared for Mo.", "limits": "There is no silicon channel, gate metal or fixed charge, and the layer was put at the interface by hand. The potentials have no explicit long-range electrostatics. PET-MAD's energies favour large dipoles more than r²SCAN's do, so it probably exaggerates differences between layers. The slab's free faces can set its gap. The melt's height is fixed by an assumed volume for each oxide, which the added thickness mostly repeats.", "note": "This is one small glass. Its step scatters from glass to glass by 0.6 to 1.2 V, depending on the layer, so only the mean of many is a prediction. A state's shares are as the DFT code divides it among the atoms, and another division would give other shares.", "zero_of_the_shifts": "The blank only adds HfO₂ to HfO₂, which should shift nothing, yet its vacuum step lies 0.26 ± 0.05 V from that of the stack with no layer, for an unknown cause. So the zero of these shifts is unsure by about that much, and those from the blank were mostly more negative than the measured ones.", "threshold_shift_of_all_cells_V": {"mean": -0.446, "standard_error": 0.066, "cells": 127, "mean_from_the_stack_with_no_layer": -0.179}, "r2SCAN": {"vacuum_step_hafnia_less_silica_eV": -1.782, "slab_gap_eV": 1.519, "highest_filled_state_shares": {"Si": 0.03, "O": 0.93, "Hf": 0.0, "Mo": 0.0, "La": 0.04}, "lowest_empty_state_shares": {"Si": 0.0, "O": 0.36, "Hf": 0.05, "Mo": 0.6, "La": 0.0}, "threshold_shift_V": -0.131, "largest_force_left_eV_per_angstrom": 0.071, "dopants": {"La": {"effective_coordination_number": 4.85, "oxygen_bond_angstrom": 2.391, "share_of_its_oxygens_on_Si": 0.28, "share_of_its_oxygens_on_Hf": 0.5}, "Mo": {"effective_coordination_number": 4.88, "oxygen_bond_angstrom": 1.847, "share_of_its_oxygens_on_Si": 0.16, "share_of_its_oxygens_on_Hf": 0.47}}, "Si_O_Si_bridges": 44, "oxygens_on_one_Si": 8, "O_O_bonds": 0}, "structure_from_the_learned_potentials": {"cell_angstrom": [10.5, 10.5, 30.0], "elements": "Si Si O O O O Si Si O Si Si Si O O Si O O O O O Si Si Si O Si Si O O Si Si O Si O O O O O Si Si O O O O O O O O O O O Si O Si O O O Si O O O Si O O O O O O O O Si Si O O O O O O O O Hf Hf O Hf Hf O O Hf O O Hf Hf O O O Hf O O O O O O O Hf O O Hf Hf Hf Hf O O Hf Hf O O O Hf Hf O O O O O O Hf O O Hf Hf O O O O Hf O O Hf O O O Hf O Hf O Mo O La O Mo O O La O La O O O O O O O O O La O Mo O O Mo O", "tags": "01010001011101111101010101100000111011110001101110110101101000011001101012222211222222211221121212121111111222211221222111212212121221111122111111111111111111111111111111", "positions_angstrom": [[0.085, 1.847, 6.187], [1.074, 8.171, 9.197], [5.733, 1.923, 8.85], [9.679, 2.937, 12.53], [9.48, 2.924, 5.556], [9.494, 8.159, 6.127], [8.336, 3.964, 6.183], [7.392, 0.706, 13.871], [6.788, 7.422, 5.897], [2.924, 2.41, 11.117], [6.864, 1.688, 9.935], [2.3, 9.843, 11.586], [6.843, 3.628, 5.608], [1.4, 9.662, 12.92], [4.784, 8.067, 11.23], [4.192, 2.406, 12.141], [4.822, 6.292, 14.504], [6.402, 10.404, 14.87], [8.656, 5.58, 6.079], [6.256, 8.478, 11.753], [0.212, 9.227, 6.478], [0.042, 3.707, 11.427], [4.4, 2.756, 8.455], [0.014, 5.303, 11.77], [8.275, 7.118, 6.559], [8.75, 7.478, 9.673], [9.94, 7.732, 12.598], [4.267, 8.167, 5.116], [3.259, 9.254, 5.866], [3.869, 7.798, 8.234], [1.657, 8.867, 5.755], [5.261, 3.991, 5.869], [6.551, 2.031, 13.365], [8.314, 6.473, 10.863], [4.655, 5.602, 17.282], [4.216, 2.88, 5.244], [1.547, 9.006, 10.462], [5.718, 2.924, 12.31], [4.509, 5.573, 13.068], [3.526, 3.098, 9.758], [1.594, 2.156, 5.638], [10.28, 0.24, 5.991], [2.362, 7.375, 8.662], [4.709, 8.02, 9.61], [7.966, 10.268, 12.668], [8.092, 7.309, 8.179], [8.344, 1.609, 9.31], [2.498, 0.842, 11.039], [6.639, 2.904, 10.981], [3.715, 9.208, 7.437], [9.264, 6.264, 12.214], [8.401, 8.972, 10.252], [5.203, 6.975, 5.795], [8.428, 5.647, 13.417], [8.313, 3.641, 7.764], [5.625, 4.453, 12.796], [7.355, 9.594, 11.324], [0.012, 2.103, 7.789], [10.344, 7.204, 9.52], [4.516, 6.73, 7.235], [3.172, 1.799, 5.915], [5.078, 5.465, 5.169], [3.427, 1.845, 7.526], [1.614, 3.238, 11.492], [10.006, 3.534, 9.882], [3.462, 0.288, 5.359], [4.916, 3.97, 7.482], [3.766, 9.168, 11.899], [6.515, 0.268, 10.605], [9.313, 2.744, 8.657], [0.591, 8.364, 13.554], [0.502, 9.185, 8.097], [0.2, 4.432, 19.159], [4.302, 4.236, 23.071], [1.825, 2.481, 24.829], [4.634, 5.986, 24.883], [9.884, 2.479, 24.884], [1.826, 5.984, 24.83], [0.401, 5.047, 14.916], [9.509, 6.015, 19.717], [3.192, 9.483, 23.356], [7.074, 9.485, 24.828], [5.779, 7.732, 24.458], [0.528, 4.228, 24.459], [4.302, 0.734, 23.072], [1.774, 7.734, 22.87], [0.527, 7.73, 24.458], [0.67, 10.468, 18.921], [0.501, 2.318, 20.547], [0.53, 0.729, 24.459], [8.442, 9.482, 23.356], [3.038, 4.068, 19.301], [5.465, 2.489, 21.187], [9.554, 0.73, 23.071], [7.133, 8.166, 17.555], [7.024, 7.73, 22.871], [5.676, 9.609, 20.536], [1.825, 9.481, 24.829], [5.556, 7.567, 18.962], [7.076, 5.985, 24.83], [9.005, 2.585, 17.378], [2.93, 9.403, 21.106], [6.827, 4.302, 20.815], [8.494, 1.33, 14.855], [5.902, 1.523, 19.085], [1.619, 7.741, 20.752], [1.553, 4.172, 20.717], [3.191, 5.985, 23.356], [5.777, 0.732, 24.458], [4.634, 9.482, 24.883], [7.072, 2.481, 24.828], [4.243, 9.331, 18.921], [9.483, 9.477, 19.596], [9.885, 5.98, 24.881], [1.774, 4.232, 22.873], [2.254, 6.657, 16.206], [8.441, 2.479, 23.357], [8.442, 5.98, 23.356], [4.632, 2.486, 24.884], [8.119, 9.5, 21.228], [2.957, 2.488, 21.178], [0.176, 7.682, 19.122], [9.552, 4.228, 23.072], [8.457, 0.783, 19.388], [3.192, 2.485, 23.356], [7.024, 0.732, 22.872], [8.752, 9.363, 17.515], [5.777, 4.234, 24.46], [9.382, 2.775, 19.261], [7.022, 4.234, 22.873], [5.604, 6.044, 20.96], [1.774, 0.735, 22.871], [9.553, 7.731, 23.069], [6.681, 7.816, 20.811], [8.144, 6.004, 21.276], [2.927, 5.935, 21.123], [6.902, 0.798, 20.753], [3.28, 9.438, 17.125], [4.303, 7.734, 23.069], [9.884, 9.48, 24.883], [1.643, 0.562, 20.649], [0.413, 5.994, 21.117], [4.225, 5.911, 19.445], [5.432, 4.13, 19.329], [5.923, 5.78, 16.085], [2.995, 7.633, 19.171], [4.511, 9.264, 15.149], [8.104, 2.581, 21.156], [4.337, 2.518, 19.67], [7.4, 6.12, 17.123], [3.022, 4.977, 13.312], [8.859, 3.688, 14.483], [8.139, 7.699, 19.385], [1.029, 8.908, 17.035], [1.758, 7.191, 13.704], [4.218, 2.491, 17.618], [6.174, 7.747, 15.834], [4.456, 6.619, 11.843], [6.463, 4.228, 15.5], [8.184, 4.429, 19.336], [3.698, 1.152, 15.097], [2.748, 3.97, 15.637], [3.43, 0.81, 19.43], [7.448, 1.016, 16.998], [0.138, 8.774, 15.026], [3.035, 2.296, 16.26], [1.561, 1.649, 16.822], [5.843, 9.722, 17.629], [1.999, 5.659, 14.792], [0.368, 9.421, 21.135]]}, "structure_after_r2SCAN": {"cell_angstrom": [10.5, 10.5, 30.0], "elements": "Si Si O O O O Si Si O Si Si Si O O Si O O O O O Si Si Si O Si Si O O Si Si O Si O O O O O Si Si O O O O O O O O O O O Si O Si O O O Si O O O Si O O O O O O O O Si Si O O O O O O O O Hf Hf O Hf Hf O O Hf O O Hf Hf O O O Hf O O O O O O O Hf O O Hf Hf Hf Hf O O Hf Hf O O O Hf Hf O O O O O O Hf O O Hf Hf O O O O Hf O O Hf O O O Hf O Hf O Mo O La O Mo O O La O La O O O O O O O O O La O Mo O O Mo O", "tags": "01010001011101111101010101100000111011110001101110110101101000011001101012222211222222211221121212121111111222211221222111212212121221111122111111111111111111111111111111", "positions_angstrom": [[0.085, 1.847, 6.187], [1.078, 8.174, 9.194], [5.733, 1.923, 8.85], [9.689, 2.923, 12.503], [9.48, 2.924, 5.556], [9.494, 8.159, 6.127], [8.336, 3.964, 6.183], [7.45, 0.693, 13.846], [6.788, 7.422, 5.897], [2.94, 2.402, 11.124], [6.87, 1.676, 9.923], [2.322, 9.826, 11.586], [6.843, 3.628, 5.608], [1.449, 9.62, 12.936], [4.818, 8.056, 11.22], [4.213, 2.405, 12.144], [4.856, 6.273, 14.517], [6.511, 10.349, 14.862], [8.656, 5.58, 6.079], [6.286, 8.481, 11.746], [0.212, 9.227, 6.478], [0.058, 3.7, 11.41], [4.4, 2.756, 8.455], [0.03, 5.29, 11.771], [8.275, 7.118, 6.559], [8.766, 7.467, 9.666], [9.978, 7.721, 12.605], [4.267, 8.167, 5.116], [3.259, 9.254, 5.866], [3.869, 7.798, 8.234], [1.657, 8.867, 5.755], [5.261, 3.991, 5.869], [6.559, 1.99, 13.363], [8.336, 6.47, 10.867], [4.723, 5.588, 17.285], [4.216, 2.88, 5.244], [1.55, 9.01, 10.46], [5.744, 2.904, 12.31], [4.569, 5.56, 13.071], [3.536, 3.091, 9.766], [1.594, 2.156, 5.638], [10.28, 0.24, 5.991], [2.362, 7.375, 8.662], [4.724, 8.007, 9.605], [8.017, 10.274, 12.63], [8.092, 7.309, 8.179], [8.35, 1.603, 9.304], [2.519, 0.832, 11.066], [6.663, 2.882, 10.983], [3.715, 9.208, 7.437], [9.291, 6.264, 12.211], [8.43, 8.966, 10.239], [5.203, 6.975, 5.795], [8.46, 5.656, 13.427], [8.313, 3.641, 7.764], [5.68, 4.436, 12.799], [7.385, 9.592, 11.3], [0.012, 2.103, 7.789], [10.358, 7.192, 9.517], [4.516, 6.73, 7.235], [3.172, 1.799, 5.915], [5.078, 5.465, 5.169], [3.427, 1.845, 7.526], [1.627, 3.23, 11.495], [10.013, 3.54, 9.873], [3.462, 0.288, 5.359], [4.916, 3.97, 7.482], [3.792, 9.147, 11.885], [6.524, 0.251, 10.583], [9.313, 2.744, 8.657], [0.653, 8.311, 13.556], [0.502, 9.185, 8.097], [0.323, 4.362, 19.176], [4.406, 4.167, 23.073], [1.929, 2.412, 24.831], [4.738, 5.917, 24.885], [9.988, 2.41, 24.886], [1.929, 5.914, 24.832], [0.467, 4.98, 14.889], [9.627, 5.946, 19.734], [3.295, 9.414, 23.358], [7.178, 9.416, 24.83], [5.883, 7.663, 24.46], [0.631, 4.159, 24.461], [4.405, 0.665, 23.074], [1.878, 7.665, 22.872], [0.63, 7.661, 24.459], [0.796, 10.405, 18.933], [0.63, 2.25, 20.568], [0.634, 0.66, 24.461], [8.546, 9.413, 23.358], [3.156, 3.997, 19.312], [5.591, 2.416, 21.187], [9.658, 0.662, 23.073], [7.262, 8.071, 17.546], [7.128, 7.66, 22.872], [5.797, 9.539, 20.538], [1.929, 9.412, 24.831], [5.688, 7.503, 18.966], [7.18, 5.916, 24.832], [9.126, 2.519, 17.414], [3.035, 9.337, 21.146], [6.929, 4.221, 20.812], [8.557, 1.33, 14.819], [6.015, 1.448, 19.074], [1.741, 7.675, 20.754], [1.671, 4.108, 20.716], [3.294, 5.916, 23.358], [5.88, 0.663, 24.46], [4.737, 9.413, 24.885], [7.176, 2.412, 24.83], [4.384, 9.275, 18.889], [9.596, 9.407, 19.605], [9.988, 5.911, 24.883], [1.878, 4.164, 22.875], [2.298, 6.606, 16.182], [8.545, 2.41, 23.359], [8.545, 5.911, 23.358], [4.735, 2.417, 24.886], [8.234, 9.424, 21.234], [3.091, 2.417, 21.17], [0.301, 7.607, 19.127], [9.656, 4.159, 23.074], [8.578, 0.71, 19.398], [3.295, 2.416, 23.358], [7.128, 0.663, 22.874], [8.882, 9.273, 17.519], [5.88, 4.165, 24.462], [9.504, 2.703, 19.286], [7.125, 4.165, 22.875], [5.722, 5.974, 20.953], [1.878, 0.666, 22.873], [9.656, 7.662, 23.071], [6.801, 7.746, 20.811], [8.258, 5.94, 21.283], [3.04, 5.869, 21.117], [7.0, 0.734, 20.745], [3.42, 9.362, 17.101], [4.406, 7.665, 23.071], [9.988, 9.411, 24.885], [1.769, 0.488, 20.648], [0.525, 5.931, 21.132], [4.354, 5.843, 19.434], [5.544, 4.058, 19.326], [5.998, 5.732, 16.079], [3.123, 7.593, 19.184], [4.637, 9.188, 15.122], [8.226, 2.51, 21.164], [4.437, 2.448, 19.665], [7.471, 6.023, 17.149], [3.088, 4.937, 13.289], [8.912, 3.685, 14.449], [8.263, 7.627, 19.392], [1.151, 8.822, 17.038], [1.803, 7.121, 13.667], [4.279, 2.408, 17.624], [6.334, 7.676, 15.804], [4.515, 6.611, 11.854], [6.519, 4.187, 15.477], [8.304, 4.357, 19.354], [3.845, 1.095, 15.091], [2.839, 3.899, 15.604], [3.548, 0.719, 19.44], [7.594, 0.934, 16.991], [0.229, 8.7, 15.043], [3.133, 2.228, 16.236], [1.645, 1.55, 16.727], [5.993, 9.638, 17.624], [2.065, 5.6, 14.768], [0.476, 9.344, 21.138]]}, "run_times": ["melt and quench of 2 cells with the learned potential PET-MAD, 64 runs (170 atoms): 2,538 to 6,444 s each on 4 vCPUs (AMD EPYC, Intel Xeon).", "r²SCAN relaxation, 128 runs (170 atoms): 143 to 1,009 s each on 16 vCPUs (AMD EPYC, Intel Xeon).", "HSE06 single point, 4 runs (170 atoms): 505 to 1,265 s each on 16 vCPUs (AMD EPYC, Intel Xeon)."]}